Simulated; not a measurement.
{"formula": "SrSnS3", "space_group": "Pnma", "property": "point defect", "of": {"defect": "S on Sn's site"}, "method": {"name": "HSE06 supercell at one k-point, with the atoms held where r²SCAN left them after a search in PBEsol, and corrected for its size", "program": "VASP 6.6.1, with our DFT code for the band gap and the permittivities, and pydefect 0.10.1 for the correction"}, "notes": ["Charges from +2 to 0 were calculated, in a supercell of 80 atoms whose images lie 11.4 Å apart. There, at one mean-value k-point, away from Γ, VASP relaxed twelve defect structures with PBEsol, and then, with r²SCAN, the best at each charge that the defect held. A relaxation stops, often at its first step in the second functional, once it is predicted to gain under 4 meV more in the first or 8 meV in the second, and that gain is counted. One that runs out of steps may have up to 50 meV left. The size correction (after Kumagai and Oba) uses a static permittivity of 14 to 20 by axis.", "VASP then ran HSE06 on four of the defect's structures and on the perfect cell, with the atoms held. Those are the states that were stable in r²SCAN or might become so, and the hybrid hasn't tested any other charge. The valence-band top is the perfect cell's highest level, moved by r²SCAN's step from its k-point to the true top, and the gap of 1.6 eV is HSE06's by our DFT code. These values leave out spin–orbit coupling, which hardly changes the ground state's gap.", "Only the nearest neighbours are listed, so longer bonds may be left out.", "The remaining notes are on the crystal's structure and ground state.", "The gap in r²SCAN is typically 20 to 30% too narrow, by our tests."], "caution": "Some of these results are doubtful; see the notes after them.", "values": {"host_band_gap_eV": 1.61, "stable_charges": [2, 0], "further_charges_may_be_stable": true, "transition_levels": [{"charges": "+2/0", "above_valence_band_eV": 1.15, "below_conduction_band_eV": 0.45}]}, "structure": {"cell": {"a": 8.336, "b": 3.888, "c": 14.179}, "sites": [["Sr", "4c", 0.0754, 0.25, 0.1769], ["Sn", "4c", 0.3278, 0.25, 0.9422], ["S", "4c", 0.2039, 0.25, 0.785], ["S", "4c", 0.3472, 0.25, 0.5047], ["S", "4c", 0.4737, 0.25, 0.1043]], "relaxed_in": "r²SCAN", "starting_structure": "a calculated one from the Materials Project"}, "ground_state": {"method": "r²SCAN", "program": "our DFT code", "energy_above_hull_meV_per_atom": 4, "magnetic_order": "none"}, "notes_on_the_results": {"notes": ["As the Fermi level rises through the gap, the defect's charge goes from +2 to 0. (+2/0) lies 1.15 eV above the valence-band top and 0.45 eV below the conduction-band bottom. It takes more than one electron at once (negative U), and there the charge +1 lies 0.10 eV higher. No negative state was found to be stable in the gap.", "Counting from the valence-band top, the study from r²SCAN's energies, in the same gap, has (+2/0) at 0.93 eV.", "At a charge of +2, it has 2 S at 2.07 Å, where Sn had 6 S at 2.46 to 2.64 Å (of which 4 S are now 3.14 to 3.58 Å away), and lies 0.6 Å off the site, and 4 S atoms have moved 0.6 to 0.7 Å off their sites, and two S have formed a bond of 2.08 Å. At a charge of 0, it has 3 S at 2.10 to 2.24 Å, where Sn had 6 S at 2.46 to 2.64 Å (of which 3 S are now 2.90 to 3.01 Å away), and lies 0.3 Å off the site.", "No run was made at a negative charge, since the search stops where PBEsol shows no level of the defect's own for more electrons, so such a state isn't ruled out."], "on_the_method": {"known_error": "This sort of defect wasn't checked systematically, but donors' levels deeper than 0.1 eV were 0.3 eV from measured ones on average, and anion vacancies' 0.5 eV."}}, "run_times": {"this_property": ["Our DFT code, r²SCAN single point (20 atoms, 24 k-points): 17 s on 4 vCPUs (AMD EPYC).", "Our DFT code, HSE06 single point with band energies (20 atoms, 32 k-points, bands at 4 k-points): 2.6 min on 32 vCPUs (AMD EPYC).", "Our DFT code, r²SCAN single point with band energies (20 atoms, 42 k-points, bands at 4 k-points): 23 s on 4 vCPUs (AMD EPYC).", "Our DFT code, r²SCAN DFPT Γ-point phonons, permittivity and Born charges with their ground state (20 atoms, 60 k-points, further k-points of its own for the field's response): 1.7 min on 16 vCPUs (AMD EPYC).", "pydefect, finite-size charge corrections, 17 runs: 2 to 6 s each on 4 vCPUs, summing to 46 s.", "Its runs, timed or not, include those on the perfect crystal, and the semilocal search for the defect's structures."]}}